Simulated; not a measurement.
{"formula": "K3Bi", "space_group": "Fm-3m", "property": "Bader charges", "method": {"name": "r²SCAN+rVV10, with Bader's analysis of the density", "program": "our DFT code", "known_error": "In our tests on over 100 crystals, our DFT code's and VASP's mean charges of an element differed by 0.01 e in the median, and by about 0.3 e at most, in perchlorates, where our DFT code's match a calculation with all the electrons."}, "notes": ["A Bader charge is not an oxidation state: in a salt it's usually smaller, and in an alloy it also counts how the atoms share the space.", "Our own script averages the atoms' charges, and gives any maximum of the density on a bond between two like atoms of a non-metal or metalloid to those atoms.", "The values leave out spin–orbit coupling.", "The remaining notes are on the crystal's structure and ground state.", "The ground state's two gaps alone don't show whether spin–orbit coupling has inverted the bands.", "Without spin–orbit coupling, the gap in r²SCAN+rVV10 of a compound of Pb, Bi or Po can be far wider than the real one, as it is in PbTe and Bi₂Te₃.", "With spin–orbit coupling a gap in r²SCAN+rVV10 is usually too narrow, unless the bands are inverted, so it needn't be nearer the real one than the gap without."], "structure": {"cell": {"a": 8.528}, "sites": [["K", "4a", 0, 0, 0], ["K", "8c", 0.25, 0.25, 0.25], ["Bi", "4b", 0.5, 0.5, 0.5]], "relaxed_in": "r²SCAN+rVV10", "starting_structure": "a calculated one from the Materials Project"}, "values": {"mean_charges_e": {"K": 0.69, "Bi": -2.08}, "mean_basin_volumes_Å3": {"K": 25.5, "Bi": 78.5}}, "ground_state": {"method": "r²SCAN+rVV10", "program": "our DFT code", "energy_above_hull_meV_per_atom": 0, "magnetic_order": "none"}, "run_times": {"this_property": ["Our DFT code, r²SCAN+rVV10 single point with Bader charges (4 atoms, 6×6×6 k-mesh): 8 s on 4 vCPUs (AMD EPYC)."]}}